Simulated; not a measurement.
{"formula": "Cd2SiO4", "space_group": "Fddd", "property": "relaxed structure and ground state", "method": {"name": "BLYP", "program": "dft", "in_general": "The crystal is relaxed with density functional theory in a plane-wave PAW code, using BLYP, a GGA functional, with spin. DFT starts from a learned potential's guess (PET-MAD or PET-OMat) where that lies near the starting structure, and from the starting structure too where the guess goes far. A few collinear magnetic orders are tried wherever a moment survives, and the relaxation keeps the starting symmetry unless such an order lowers it. All this is at 0 K, for perfectly ordered crystals, without zero-point energy, spin–orbit coupling, a Hubbard U or long-range dispersion forces."}, "values": {"volume_Å3_per_atom": 13.5, "density_g_per_cm3": 5.57, "formation_energy_eV_per_atom": -1.87, "band_gap_eV": 1.46, "least_direct_gap_eV": 1.53, "magnetic_order": "none"}, "structure": {"origin_choice": 2, "cell": {"a": 6.193, "b": 10.187, "c": 11.987}, "sites": [["Cd", "16f", 0.125, 0.4383, 0.125], ["Si", "8a", 0.125, 0.125, 0.125], ["O", "32h", 0.0284, 0.2735, 0.449]], "relaxed_in": "BLYP", "starting_structure": "a calculated one from the Materials Project", "before_relaxation": {"space_group": "Fddd", "origin_choice": 2, "cell": {"a": 6.018, "b": 9.836, "c": 11.923}, "sites": [["Cd", "16f", 0.125, 0.4408, 0.125], ["Si", "8a", 0.125, 0.125, 0.125], ["O", "32h", 0.0307, 0.2712, 0.4487]]}}, "notes_on_the_results": {"notes": ["Relaxed Cd₂SiO₄: space group Fddd, 14 atoms in the primitive cell, 13.50 Å³ per atom, 5.57 g/cm³", "Neighbours: Cd has 6 O (2 at 2.23, 2 at 2.48 and 2 at 2.52 Å) [distorted CdO₆ trigonal prism]. Si has 4 O at 1.66 Å [SiO₄ tetrahedron, angles 103 to 115°]. O has 1 Si at 1.66 Å and 3 Cd (1 at 2.23, 1 at 2.48 and 1 at 2.52 Å). The shortest Cd–Si distance is 3.19 Å and Cd–Cd 3.35 Å.", "Formation energy: −1.870 eV per atom, from hcp Cd (space group P6_3/mmc), Si (space group Fd-3m) and O₂ molecules.", "Magnetism: no moments survive from a start with parallel spins.", "Band gap (BLYP): 1.46 eV, indirect, from a point near k = (0, 0, 0.56) to Γ. At their nearest, the two edges' k-points lie 0.29 Å⁻¹ apart. The least direct gap is 1.53 eV, at Γ. Here k is in the reciprocal axes of the conventional cell."]}, "run_times": {"this_calculation": ["BLYP single point, 2 runs (14 atoms): 8 s (63 k-points, spin-polarised) and 11 s (192 k-points) on 4 vCPUs (Intel Xeon).", "BLYP relaxation (14 atoms, 63 k-points, 8 steps): 11 s on 4 vCPUs (Intel Xeon).", "BLYP single point with band energies, 2 runs (14 atoms, 48 k-points): 4 s (bands at 11 k-points) and 11 s (bands at 57 k-points) on 4 vCPUs.", "Together these used 3.0 vCPU-minutes."]}}